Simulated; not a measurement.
{"material": "amorphous Ga₀.₈B₀.₂O₀.₉₁N₀.₃₉ on GaN", "family": "amorphous insulators on GaN and silicon carbide", "design": {"channel": "GaN", "host": "Ga", "guest": "B", "share": 0.2, "nitrogen": 0.3}, "what": "band alignment of amorphous Ga₀.₈B₀.₂O₀.₉₁N₀.₃₉ on GaN(0001)", "method": "The line-up is the mean of 10 stacks in r²SCAN, and the insulator's edges are the median of 6 vibrating cells in dielectric-dependent PBE0. All were quenched with the learned potential PET-MAD. The channel's edges are HSE06's, with spin–orbit coupling. The code is our DFT code, but for the channel's lattice and spin–orbit shift and the permittivity, which are VASP's. The interfaces are abrupt, with no interlayer. A stack has a gap if r²SCAN gives it over 0.3 eV at its one k-point. The others are averaged in, and the barriers are unsound if they are the majority. The optical permittivity is from r²SCAN in VASP.", "check_against_measurements": {"summary": "Barriers for holes were compared with 18 photoemission values from three groups, mostly of simple oxides on GaN. A change of insulator within one group's values was 0.63 eV off, against 1.03 eV for predicting no change, but among the metal oxides alone it was hardly better than predicting no change. Barriers for electrons failed the same check (1.6 eV off, no better than no change), and oxynitrides, the interface's own dipole and the other properties are unchecked.", "properties": {"barrier for holes": {"bar": "missed, with an error in a change of 0.63 eV, where 0.5 was allowed and predicting no change gives 1.03", "least_change_taken_as_resolved": "0.65 eV"}}, "failed": {"barrier for electrons": "an error in a change of 1.63 eV, against a bar of 0.50 and 1.60 for predicting no change"}}, "known_limit": "Against 12 measured cases on GaN and SiC, ten of this method's conduction edges were within about 0.8 eV, as often high as low. MgO's was about 3 eV too low, and that of an oxide of Al and Ti 1.5 eV too high. So a change in the barrier for electrons between insulators was no better than predicting none.", "caveats": ["By our own rule, a cell is partly crystallised if its cations' strongest Bragg peak is over half a perfect crystal's. Glassy ones have 0.15 to 0.4 of it, and some lie between.", "The hybrid's gaps of these glasses can miss those of real films by about 2 eV either way. Silica's is 9.9 eV against a measured 8.9 (Afanas'ev and Stesmans, 2000), and MgO's barriers on GaN are 2.3 eV for holes and 0.1 for electrons, against a measured 1.2 and 2.8 (Supardan and colleagues, 2019)."], "against_photoemission": "This very pair wasn't compared. In the check's Ga₂O₃ on GaN, the insulator's conduction edge over the channel's valence edge is 0.38 eV below one group's measured value, and the barrier for holes is within 0.1 eV of one group's measured value. Nitrogen moves the valence edge, and this design may miss by another amount.", "percent_of_stacks_with_a_gap": 80.0, "channel_gap_ev": 3.154, "values": {"electron_barrier_ev": 0.966, "hole_barrier_ev": -0.153, "insulator_gap_ev": 3.967, "density_g_cm3": 4.526, "optical_permittivity": 3.676}, "standard_errors_of_sampling": {"electron_barrier_ev": 0.21, "hole_barrier_ev": 0.209, "insulator_gap_ev": 0.077, "density_g_cm3": 0.058, "optical_permittivity": 0.035}, "partly_crystallised_but_counted_with_the_rest": {"stacks": "0 of 10", "cells_of_the_glass": "0 of 6"}, "definitions": "The barrier for holes is the channel's valence edge less the insulator's, and that for electrons is the insulator's conduction edge less the channel's. By our own rule, the glass's valence edge passes over one filled level for every 20 anions, which in oxides usually puts it 0.2 to 0.7 eV under the highest, and with nitrogen can put it further. Its conduction edge passes over up to as many empty levels that are spread over fewer than ten atoms.", "run_times": ["r²SCAN and HSE06 on the channel's crystal in our DFT code (4 atoms): 11 s on 16 vCPUs (Intel Xeon).", "melt, quench and vibrations of the glass with PET-MAD, 6 runs (129 atoms): 1,015 to 3,380 s each on 4 vCPUs (AMD EPYC, Intel Xeon).", "r²SCAN relaxation of the glass in our DFT code, 6 runs (129 atoms): 356 to 575 s each on 16 vCPUs (Intel Xeon).", "levels of the glass in our DFT code, once with HSE06 and twice with dielectric-dependent PBE0, 6 runs (129 atoms): 550 to 1,030 s each on 16 vCPUs (Intel Xeon).", "melt and quench of the insulator on the channel with PET-MAD, 10 runs (314 atoms): 778 to 2,896 s each on 16 vCPUs (AMD EPYC, Intel Xeon).", "r²SCAN relaxation of the stack in our DFT code, 10 runs (404 atoms): 396 to 1,041 s each on 16 vCPUs (Intel Xeon)."]}